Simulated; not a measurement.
{"formula": "MnInTiSe3", "space_group": "P2_1/m", "property": "orbital make-up of the electronic states", "method": {"name": "r²SCAN, with Löwdin's projections of the states", "program": "our DFT code", "known_error": "In our tests on 61 crystals, our DFT code and VASP agreed within 0.05 eV on a centre and 1 point on a share nine times in ten, but another choice of orbitals often changes a share by 10 to 60% of itself, and typically moves a centre by 0.1 eV, or by 0.3 for an early metal's d and 0.7 for a metal's p."}, "notes": ["Our DFT code projects the states on free atoms' orbitals, made orthogonal by Löwdin's method, and our own script averages over energy, so counts and shares are approximate.", "A shell's centre is the mean energy of the middle 80% of its filled states, over all its element's atoms, and its marks are the means around their 10% and 90% points. Its count includes its share of the bonds, so a formally empty shell has one too.", "Energies are from the valence-band top, and states are counted down to −12 eV, or −17 for In 5s, In 5p, Ti 3d and Se 4p. A shell may have gaps between its marks, so its centre is a mean and needn't be a level. Weight in a distant band can pull a mark far out, and the centre too.", "The shares of the highest filled and the lowest empty state are means over any states that are degenerate with them. Those within 0.3 eV can differ, since a flatter band nearby can outweigh that state.", "The rest of the states lies in shells that aren't named, such as most elements' outer s, or in no orbital, as between the atoms. Most metals' empty p shells aren't projected on, so their neighbours' counts and shares take in part of that weight.", "These states are calculated without spin–orbit coupling, which would split In 5p and Se 4p.", "The remaining notes are on the crystal's structure and ground state.", "r²SCAN can choose the wrong magnetic order, or give one to a crystal that really has none."], "caution": "The crystal's structure or ground state is in some doubt; see the notes after the results.", "structure": {"cell": {"a": 3.824, "b": 10.267, "c": 7.362, "beta": 103.68}, "sites": [["Mn", "2e", 0.4971, 0.25, 0.9081], ["In", "2e", 0.7788, 0.25, 0.4859], ["Ti", "2a", 0, 0, 0], ["Se", "2e", 0.0904, 0.25, 0.1296], ["Se", "4f", 0.3709, 0.0388, 0.7497]], "relaxed_in": "r²SCAN", "starting_structure": "a calculated one from the Alexandria database"}, "values": {"filled_shells": {"Mn 3d": {"electrons_per_atom": 5.4, "centre_eV": -3.27, "lower_mark_eV": -4.7, "upper_mark_eV": -1.3}, "In 5s": {"electrons_per_atom": 1.8, "centre_eV": -3.79, "lower_mark_eV": -6.2, "upper_mark_eV": -1.2}, "In 5p": {"electrons_per_atom": 1.0, "centre_eV": null, "lower_mark_eV": null, "upper_mark_eV": -1.7}, "Ti 3d": {"electrons_per_atom": 2.7, "centre_eV": -2.33, "lower_mark_eV": -6.1, "upper_mark_eV": -0.4}, "Se 4p": {"electrons_per_atom": 4.7, "centre_eV": -3.43, "lower_mark_eV": -5.4, "upper_mark_eV": -1.4}}, "shares_within_0.3_eV_of_the_valence_band_top_percent": {"Ti 3d": 71, "Se 4p": 12, "Mn 3d": 7, "In 5s": 4, "In 5p": 3, "the rest": 3}, "shares_within_0.3_eV_of_the_conduction_band_bottom_percent": {"Ti 3d": 69, "Mn 3d": 11, "Se 4p": 9, "In 5p": 6, "In 5s": 1, "the rest": 4}, "shares_of_the_highest_filled_state_percent": {"Ti 3d": 76, "Se 4p": 12, "In 5s": 5, "Mn 3d": 4, "In 5p": 1, "the rest": 3}, "shares_of_the_lowest_empty_state_percent": {"Ti 3d": 81, "Mn 3d": 6, "Se 4p": 6, "In 5p": 3, "the rest": 3}}, "ground_state": {"method": "r²SCAN", "program": "our DFT code", "energy_above_hull_meV_per_atom": 86, "magnetic_order": "antiferromagnetic"}, "notes_on_the_results": {"notes": ["Part of In 5p lies far down, among the s bands, which pull its lower mark down to −13.6 eV, and can pull its centre too, which comes out at −5.40 eV, so neither is given as a value.", "The remaining notes are on the crystal's structure and ground state.", "The crystal's relaxation began in space group Cmcm with 12 atoms in the primitive cell, and didn't keep that symmetry.", "Without a U, the gap in r²SCAN of a compound with moments on an open d shell can be several times too narrow."]}, "run_times": {"this_property": ["Our DFT code, r²SCAN single point with density of states (24 atoms, 48 k-points, 384-point k-mesh for the density of states, spin-polarised): 6.8 min on 16 vCPUs (AMD EPYC)."]}}